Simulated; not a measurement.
{"formula": "Ba2LaUS6", "space_group": "P2_1/c", "property": "magnetic ground state among collinear orders", "method": {"name": "r²SCAN+rVV10", "program": "dft", "known_error": "On compounds of Ce, Yb and the actinides in our tests, it told rightly whether a magnet has a net moment or is an antiferromagnet in 29 of 41, and gave moments to 30 of 43 that have no magnetic order. Its competing phases and elements may have used any of our builds. Put on one zero, their energies agreed within 0.13 meV per atom in nine of ten, but about one magnetic run in fifty ended in another state."}, "notes": ["The moments are spins alone, and a site's is that within a sphere whose radius is about 0.4 of its atom's shortest bond.", "A label such as S1 counts that element's sites, in the structure's order.", "The values with spin–orbit coupling rest on a further run, with no atom moved and the spins started along c. All the others leave it out. A small change in an actinide's spin doesn't show that the coupling matters little.", "A partly filled 5f shell has several states in r²SCAN, and a calculation can end in one that is up to 0.1 eV per atom above the lowest, with another gap and another ranking of the magnetic orders.", "The moments on uranium are the spins alone, without the orbital moment, which opposes the spin and is usually as large or larger. The real moments on uranium, and their order, may be quite different, or they may vanish.", "r²SCAN puts the filled 5f levels of uranium too high and the empty ones too low, so the real gap may be much wider than r²SCAN's.", "With spin–orbit coupling a gap in r²SCAN+rVV10 is usually too narrow, so it needn't be nearer the real one than the gap without."], "caution": "Some of these results are doubtful; see the notes after them.", "values": {"magnetic_order": "antiferromagnetic", "kind_of_order_is_decided_in_this_method": true, "net_moment_μB_per_formula_unit": 0.0, "site_moments_μB": {"U": [1.17, -1.17], "S1": [0.04, -0.04], "S2": [0.04, -0.04], "S3": [0.04, -0.04]}, "with_spin_orbit": {"sizes_of_spin_moments_μB": {"U": 1.07}}, "without_it_on_the_same_k_points": {"sizes_of_spin_moments_μB": {"U": 1.18}}, "list_of_orders": [{"order": "the ground state's order (spins opposed in all of the U–U pairs at 7.25 Å, all at 7.39 Å and none at 7.41 Å)", "energy_meV_per_magnetic_atom": -1.9}, {"order": "spins opposed in all of the U–U pairs at 7.25 Å, none at 7.39 Å and all at 7.41 Å", "energy_meV_per_magnetic_atom": -1.9}, {"order": "spins opposed in none of the U–U pairs at 7.25 Å, half at 7.39 Å and half at 7.41 Å", "energy_meV_per_magnetic_atom": -1.1}, {"order": "spins opposed in all of the U–U pairs at 7.25 Å, half at 7.39 Å and half at 7.41 Å", "energy_meV_per_magnetic_atom": -0.1}, {"order": "parallel spins", "energy_meV_per_magnetic_atom": 0}]}, "structure": {"cell": {"a": 7.246, "b": 7.596, "c": 12.686, "beta": 124.65}, "sites": [["Ba", "4e", 0.2698, 0.0673, 0.7499], ["La", "2a", 0, 0, 0], ["U", "2d", 0.5, 0, 0.5], ["S", "4e", 0.1626, 0.0284, 0.2613], ["S", "4e", 0.2578, 0.6889, 0.0495], ["S", "4e", 0.3683, 0.2112, 0.0535]], "relaxed_in": "r²SCAN+rVV10", "starting_structure": "a calculated one from the Alexandria database"}, "ground_state": {"method": "r²SCAN+rVV10", "program": "dft", "energy_above_hull_meV_per_atom": 0}, "notes_on_the_results": {"notes": ["By their coarse meshes of k-points, the list's energies can be several meV off.", "Spins are opposed in all of the U–U pairs at 7.25 Å and in all at 7.39 Å. The spins form alternating (1 0 −2) layers, 5.9 Å apart. With its spins parallel, the net moment is 1.00 μB per formula unit, which counts the spin outside the spheres too. The spins lie 7.2 Å or more apart and hardly couple, so they would be paramagnetic at all but the lowest temperatures.", "This is the lowest state found from seven collinear starts. The list's distances and energies, per U, are from rougher runs with fewer k-points, on the structure relaxed from parallel spins. With the full k-points, and relaxed only where that promised a gain, this state lies 1.5 meV per U below parallel spins. Relaxing this order promised next to no gain, so its structure is the one to which the parallel start relaxed. The list leaves out further states, from −0.1 up.", "The ground state's band edges weren't searched for again with spin–orbit coupling, so its gap with that may be too wide."]}}